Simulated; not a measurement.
{"formula": "Nb2VO6", "space_group": "P4_2/mnm", "property": "a calculation that gave no result", "of": {"calculation": "magnetocrystalline anisotropy", "settings": {"functional": "r2SCAN", "self-consistent": false}}, "method": {"name": "magnetocrystalline anisotropy, for the crystal as relaxed in r²SCAN+U (U = 1 eV on V)", "program": "dft"}, "notes": ["The remaining notes are on the crystal's structure and ground state.", "In our tests on oxides, the gap in r²SCAN with a U missed measured ones by 0.5 eV on average, and was about as often too wide as too narrow.", "r²SCAN+U can choose the wrong magnetic order, or give one to a crystal that really has none."], "structure": {"cell": {"a": 4.778, "c": 9.104}, "sites": [["Nb", "4e", 0, 0, 0.3302], ["V", "2a", 0, 0, 0], ["O", "4f", 0.3111, 0.3111, 0], ["O", "8j", 0.2966, 0.2966, 0.3259]], "relaxed_in": "r²SCAN+U (U = 1 eV on V)", "starting_structure": "a guess, made by putting other elements into another crystal's structure, and relaxing or resizing it with learned potentials"}, "ground_state": {"method": "r²SCAN+U", "program": "dft", "energy_above_hull_meV_per_atom": 0, "magnetic_order": "antiferromagnetic"}, "notes_on_the_results": {"notes": ["The anisotropy is not settled, since the spins' response to spin–orbit coupling comes out unstable. An unstable response may be the method's fault, or the calculated collinear order may be no minimum."]}, "run_times": {"this_calculation": ["r²SCAN single point with force-theorem magnetic anisotropy, stopped by an error, 3 runs (36 atoms, 32 k-points, spin-polarised): 1.8 to 2.6 min each on 16 vCPUs, summing to 6.7 min."]}}